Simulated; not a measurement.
{"fragment": "SiCl3", "formula": "SiCl3", "covered_by": "Si*, 6 in the cell, or 3.9 a nm²", "face": "NbSi₂(10-12)", "about": "Part of a network of reactions for the thermal atomic layer deposition of NbSi2 on itself. The slab was cut from the crystal at rev-vdW-DF2's lattice (a = 4.810, c = 6.607 Å), and is 7.6 Å thick, with its lowest 52% of atoms held and Si outermost. In rev-vdW-DF2 it had the lowest surface energy, by only 1 to 3%, of 24 endings of 6 low-index faces that aren't polar, each in its smallest cell, at chemical potentials midway between those of the film's equilibria with its two neighbouring solids. In rev-vdW-DF2's tests of this slab with Cl, CO and an adatom, a finer k-mesh than the energies' moved an energy of adsorption by up to 0.006 eV (0.5%), a wider cell (where the site was the same) by 0.01 eV (1.0%), and more held layers by 0.03 eV (2.5%), where the percentages are of those energies' mean size.", "method": "Plane-wave PAW DFT in our DFT code. rev-vdW-DF2 made the structures and vibrations, from starts that learned potentials proposed, and r²SCAN+rVV10, optB88-vdW and RPBE are single points on those structures. optB88-vdW is close kin to rev-vdW-DF2, so their agreement shows little. RPBE has no dispersion, so it binds large fragments too weakly, to the slab and to each other. A star marks what is adsorbed. Energies are electronic, with no zero-point energy unless they say so. PET-MAD ran with D3 dispersion. The slab is Nb27Si60, with its lowest 45 atoms held, in a cell of 1.53 nm² by 25 Å, with a dipole correction. Its k-mesh is 2×2 shifted for structures and 3×3 shifted for energies, which are extrapolated from a Gaussian smearing of 0.2 eV. Each energy had a search for lower electronic states. rev-vdW-DF2's also tested for a magnet, and the other methods have spin only where it found one. In a bond or a structure the slab's atoms are marked (s) and the layer's (l), and z is from the slab's highest atom under the layer alone. Atoms count as bonded within 1.22 times the sum of their covalent radii plus 0.1 Å, and hollows of different stacking aren't told apart. Wavenumbers are with the slab held still, so by the reduced mass the stretch of a bond to one of its atoms is too low, by up to about half where that atom is much the lighter. The layer is held still too, so the stretch of a heavy atom's bond to one of its light atoms can be several times too low. The layer serves as the surface. Its atoms stay near their places in the lowest arrangement found in which all touch the slab, and none of the slab's moves by over about 1.8 Å. Each energy is taken against that layer alone. Whatever the equation names is added to the whole layer. Whether such a layer would form, or last at a process's temperature, isn't tested here.", "the_layer_alone_in_rev-vdW-DF2": {"copies_by_their_bonds": {"Si to 3 Nb and 3 Si": 3, "Si to 2 Nb and 1 Si": 1, "Si to 1 Nb and 2 Si": 1, "Si to 2 Nb and 2 Si": 1}, "contacts_of_bonding_length_between_copies": {"Si–Si": 3}, "it_rebuilds_the_face": "It moves atoms of the slab by up to about 1.4 Å."}, "known_errors": ["Against 9 binding energies of H, O and small molecules on Ru, Rh and Ir, derived from measurements, the mean absolute error was 0.33 eV (29% of the mean size) in rev-vdW-DF2, 0.49 (43%) in r²SCAN+rVV10, 0.33 (29%) in optB88-vdW and 0.29 (25%) in RPBE. In rev-vdW-DF2, all of them were too strong. RPBE's error is mostly that of NH₃ and two alkanes, which it binds too weakly or not at all. In rev-vdW-DF2, 7 differences between them of over 0.2 eV (0.61 on average) were 25% off, and 100% had the right sign. So rev-vdW-DF2 missed our pass mark (0.2 eV and 25%, with differences under 50% off and 85% right in sign). Trends between faces are barely tested. No measured case had a halogen, a precursor or a large ligand, or was on Mo or a compound.", "That check is of clean faces. Among spectators only two values were checked, water's binding among O on Ru and CO's barrier to burning among O on Rh (with 0.44 of a layer, against the measured 0.5), and the mean absolute error was 0.18 eV (20% of the mean size) in rev-vdW-DF2, 0.33 (37%) in r²SCAN+rVV10, 0.18 (21%) in optB88-vdW and 0.27 (30%) in RPBE. These are too few for a pass.", "A lower arrangement may exist. A fragment that is no step's reactant has seldom had such a start.", "Of 161 random states and tops on covered faces, a search twice as long from another seed found one lower by over 0.1 eV for 29 (18%), by 1.12 eV at most, and only a higher one for 25. It found one for 1 of the 2 that had none.", "In 14 random cases with no spin in the narrower cells, VASP's r²SCAN+rVV10 gave the saddles' heights over their two ends within 0.008 eV of this program's on average (1.0% of their mean size), and 0.04 eV at worst."], "search": "The learned potential PET-MAD relaxed 112 starts, and then 64 changes to the lowest. Another learned potential relaxed the lowest again, with more starts. DFT relaxed 5 of the proposed structures.", "reaction": "3 HCl(g) + SiH4(g) → SiCl3* + 3.5 H2(g)", "its_energy_eV": {"covered": {"rev-vdW-DF2": -3.48, "r²SCAN+rVV10": -3.59, "optB88-vdW": -3.61, "RPBE": -2.69, "range": "0.92 eV, 28% of their mean size (0.13 eV without RPBE)", "signs": "agree"}, "clean": {"rev-vdW-DF2": -3.3, "r²SCAN+rVV10": -3.3, "optB88-vdW": -3.36, "RPBE": -2.08}}, "rise_from_the_clean_face_eV": {"rev-vdW-DF2": -0.17, "r²SCAN+rVV10": -0.29, "optB88-vdW": -0.24, "RPBE": -0.61, "range": "0.44 eV, 134% of their mean size (0.12 eV without RPBE)", "signs": "agree"}, "in_rev-vdW-DF2": {"bonded": "Si to 1 Si", "bonded_on_the_clean_face": "Si to 1 Nb; Cl to 1 Nb", "bonds_to_the_slab_Å": {"Si2–Si(l)": [2.33]}, "own_bonds_Å": {"Cl1–Si2": 2.07, "Si2–Cl3": 2.06, "Si2–Cl4": 2.07}, "bader_charge_e": -0.23, "bader_charges_e": {"Cl1": -0.73, "Si2": 1.95, "Cl3": -0.72, "Cl4": -0.73}, "work_function_eV": {"the_layer_alone": 4.78, "with_it": 5.05}, "wavenumbers_cm-1": "8 18 20 87 95 106 169 171 284 483 535 550", "structure_Å": "Cl1 0.00 0.00 3.44; Si2 -1.64 -1.13 2.87; Cl3 -1.79 -2.74 4.14; Cl4 -3.32 0.05 3.11; Si(l) -1.52 -1.74 0.62"}, "doubts": ["Some of these results are doubtful; see the notes after them."], "notes_on_the_results": {"doubts": ["SiCl3* moves an atom of the slab or the layer by 0.91 Å, so it doesn't simply lie on the face as that was cut."]}, "run_times": ["a search for a fragment's layers with the learned potential PET-MAD (120 atoms): 4,608 s on 16 vCPUs (AMD EPYC).", "anneals by molecular dynamics, and relaxations with a learned potential, and not DFT (93 atoms): 89 s on one shared H100.", "relaxations with a learned potential, and not DFT, 2 runs (93 to 97 atoms): 1 to 22 s each on one shared H100.", "rev-vdW-DF2 relaxation of a slab in our DFT code, 10 runs (93 to 97 atoms): 40 to 295 s each on 16 vCPUs (AMD EPYC, Intel Xeon).", "rev-vdW-DF2 single point on a slab in our DFT code, with a search for lower electronic states, 3 runs (93 to 97 atoms): 24 to 254 s each on 16 vCPUs (AMD EPYC).", "a search for a fragment's poses with the learned potential PET-MAD (97 atoms): 611 s on 16 vCPUs (AMD EPYC).", "r²SCAN+rVV10 single point on a slab in our DFT code, with a search for lower electronic states, 2 runs (93 to 97 atoms): 150 to 253 s each on 16 vCPUs (AMD EPYC, Intel Xeon).", "optB88-vdW single point on a slab in our DFT code, with a search for lower electronic states, 2 runs (93 to 97 atoms): 45 to 81 s each on 16 vCPUs (AMD EPYC, Intel Xeon).", "RPBE single point on a slab in our DFT code, with a search for lower electronic states, 2 runs (93 to 97 atoms): 32 to 48 s each on 16 vCPUs (AMD EPYC).", "rev-vdW-DF2 force constants of an adsorbate by finite differences in our DFT code (97 atoms): 751 s on 16 vCPUs (Intel Xeon)."]}